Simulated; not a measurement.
{"formula": "FeSn0.5Zr1.5", "space_group": "I4/mcm", "property": "random alloy", "of": {"alloy": "Fe(Sn1-xZrx)2", "x": 0.75}, "method": {"name": "r²SCAN on a special quasirandom cell of 48 atoms, at 0 K and without the entropy of mixing", "program": "Our DFT code, and icet 4.0 for the arrangement", "known_error": "We have no test on such alloys, and in our tests on eight alloys of two metals, the mixing energy missed the measured or fitted one by 17 meV per atom on average, and by 48 in Cu–Au."}, "notes": ["In our tests on metals, r²SCAN made strong magnets' moments 14% too large on average, and gave moments to many that have no magnetic order, which can also shift a mixing energy.", "r²SCAN puts the magnetic metals Cr, Fe and Co too low in energy beside many of their compounds, so one that has been made can seem unstable, most of all where that element is among its competing phases. In our tests, the formation energies of CoSb, Co₂P, Zr₂Co, HfCo₂, FeGe, FeSi and Cr₃Si lay about 0.1 to 0.2 eV per atom above measured ones, but those of Pt's alloys with Cr or Fe (CrPt₃, FePt, FePt₃ and Fe₃Pt) lay about as far below. r²SCAN puts grey tin, the reference for Sn, about 0.1 eV per atom too far below white tin, the metal (against the real difference in Mehl et al., arXiv:2010.07168). So a metal's formation energy can be about 0.1 eV too high for each Sn atom, as our fit to measured intermetallics also finds, with a wide scatter. That changes its energy above the hull only where elemental Sn is a competing phase."], "caution": "Some of these results are doubtful; see the notes after them.", "structure": {"cell": {"a": 6.62, "c": 5.247}, "sites": [["Fe", "4a", 0, 0, 0.25], [{"Sn": 0.25, "Zr": 0.75}, "8h", 0.1618, 0.6618, 0]], "relaxed_in": "r²SCAN", "starting_structure": "one between the relaxed FeSn2 and Zr2Fe, both begun in the structure of FeSn2, which is a measured one from the Crystallography Open Database"}, "values": {"mixing_energy_meV_per_atom": -133.9, "interaction_parameter_eV_per_shared_site": -1.071, "formation_energy_eV_per_atom": -0.094, "net_spin_moment_μB_per_atom": null, "mean_sizes_of_spin_moments_in_atomic_spheres_μB": {"Fe": 2.41, "Zr": 0.07}, "density_g_per_cm3": 7.36, "volume_Å3_per_atom": 18.95, "volume_above_vegards_law_percent": 0.5}, "ground_state": {"method": "r²SCAN", "program": "our DFT code", "energy_above_hull_meV_per_atom": 287}, "repeats": [{"of": "a random alloy's supercell", "report": ["Where the record gives no value, any figure that this repeat has for it isn't a value either.", "VASP and our DFT code each calculated the alloy's cell and its end members' again in r²SCAN, with the atoms held. The cell had fewer k-points than for its values, whose error the two codes share.", "VASP's mixing energy is 0.2 meV per atom higher, and its forces on the cell differ by up to 0.01 eV/Å.", "The cell's net moment is 1.0 μB in VASP, and 1.0 in our DFT code."], "run_times": {"this_calculation": ["Our DFT code, r²SCAN single point, 2 runs (spin-polarised): 6 s (12 atoms, 384 k-points) and 3.4 min (48 atoms, 4×4×4 k-mesh) on 16 vCPUs (AMD EPYC).", "Our DFT code, r²SCAN single point (6 atoms, 768 k-points, spin-polarised): 26 s on 4 vCPUs (Intel Xeon)."]}}], "notes_on_the_results": {"notes": ["Those differ slightly, which adds to the error of any difference between the runs, and can by itself fail a check.", "The cell didn't keep the structure that is given, since it was strained by 8%, so its values are those of a distorted form.", "By a learned potential, Zr2Fe would distort in this structure and gain 51 meV per atom. Its energy and volume leave that out, while the alloy's cell was free to distort, so the mixing energy may be too low, and the departure from Vegard's law may be the distortion's.", "Among measured and predicted phases the hull is of ZrFe2 (Fd-3m), Zr5Sn3 (P6_3/mcm) and Zr, and lies 421 meV per atom below the end members in this structure, from which the mixing energy is taken.", "The mixing energy takes the end members on the cell's own k-points, and would be −134.0 meV per atom with them on their usual meshes. In our tests on small cells of metals, the k-points left errors of up to 4 meV per atom in the mixing energy.", "The cell's spins were started in the antiferromagnetic order that was found for FeSn2. Another cell, which was started in Zr2Fe's order, gave a mixing energy of −132.9 meV per atom, at x = 0.75. No other start was tried, so a lower state may exist, and a real alloy's spins may be disordered. The mixing energy is taken from each end member's own lowest state, which for Zr2Fe is ferromagnetic.", "The structure is the supercell's average, in FeSn2's symmetry, and the atoms lie up to 0.50 Å from its sites. A learned potential took the relaxation's first steps, and DFT finished it.", "The formation energy is relative to ferromagnetic bcc Fe, grey Sn and ω-Zr (lower in r²SCAN than its usual form).", "The cell's net moment of 0.02 μB per atom doesn't count as a value, since it may depend on this one arrangement, and on how its spins were started."]}, "run_times": {"this_property": ["Our DFT code, r²SCAN single point, 13 runs: from 6 s (6 atoms, 360 k-points, light settings) to 49 s (6 atoms, 768 k-points, spin-polarised) on 4 vCPUs, summing to 4.4 min.", "Our DFT code, r²SCAN single point, 2 runs (24 atoms, 128 k-points, spin-polarised, light settings): 12 to 18 s each on 16 vCPUs (AMD EPYC).", "Our DFT code, r²SCAN relaxation, 2 runs (spin-polarised, 5 steps): 45 s (12 atoms, 160 k-points) and 47 s (6 atoms, 7×7×7 k-mesh) on 4 vCPUs.", "Our DFT code, r²SCAN relaxation, 2 runs (spin-polarised, 5 steps): 17 s (12 atoms, 160 k-points) and 29 s (24 atoms, 96 k-points) on 16 vCPUs (Intel Xeon).", "Our DFT code, r²SCAN single point with band energies (12 atoms, 384 k-points, bands at 118 k-points, spin-polarised): 3 s on one H100 GPU.", "Our DFT code, r²SCAN single point with density of states (12 atoms, 108 k-points, 864-point k-mesh for the density of states, spin-polarised): 2.4 min on 4 vCPUs (AMD EPYC 7R43).", "Our DFT code, r²SCAN+SOC single point with density of states (12 atoms, 108 k-points, 864-point k-mesh for the density of states): 15 s on one H100 GPU.", "The learned potential PET-OMat, first guess at the structure, which DFT may not use (6 atoms): 10 s on 4 vCPUs (AMD EPYC).", "Our DFT code, r²SCAN single point, 19 runs: from 8 s (6 atoms, 360 k-points, light settings) to 2.8 min (6 atoms, 960 k-points, spin-polarised) on 4 vCPUs (Intel Xeon), summing to 12 min.", "Our DFT code, r²SCAN single point, 11 runs (spin-polarised): from 7 s (12 atoms, 180 k-points, light settings) to 25 min (60 atoms, 100 k-points) on 16 vCPUs, summing to 38 min.", "Our DFT code, r²SCAN relaxation, 11 runs (spin-polarised): from 5 s (6 atoms, 7×7×7 k-mesh, 2 steps) to 17 min (60 atoms, 48 k-points, 4 steps) on 16 vCPUs, summing to 34 min.", "Our DFT code, r²SCAN relaxation, 2 runs (6 atoms, spin-polarised): 11 s (160 k-points, 2 steps) and 20 s (96 k-points, 8 steps) on 4 vCPUs (Intel Xeon).", "Our DFT code, r²SCAN single point, 5 runs (6 atoms, spin-polarised, light settings): from 27 s (7×7×7 k-mesh) to 3.5 min (256 k-points) on 4 vCPUs (Intel Xeon), summing to 5.7 min.", "Our DFT code, r²SCAN single point with band energies (6 atoms, 768 k-points, bands at 216 k-points, spin-polarised): 13 s on 16 vCPUs (Intel Xeon).", "The learned potential PET-OMat, relaxations of the shaken end members, with the choice of their supercell, 2 runs: 64 s (48 atoms) and 68 s (60 atoms) on 4 vCPUs (AMD EPYC).", "icet and the learned potential PET-OMat, search for a special quasirandom structure, and its relaxation to start DFT from, 2 runs: 36 s (60 atoms) and 63 s (48 atoms) on 4 vCPUs (AMD EPYC).", "Our DFT code, r²SCAN relaxation, unconverged, 3 runs (spin-polarised): from 16 min (60 atoms, 48 k-points, 6 steps) to 30 min (48 atoms, 4×4×4 k-mesh, 7 steps) on 16 vCPUs (Intel Xeon), summing to 67 min.", "Together these used 40 vCPU-hours and 19 s of an H100.", "Of these, the runs added for a random alloy's supercell (methods run: r²SCAN, a learned potential) used 40 vCPU-hours and 3 s of an H100.", "A calculation may also rest on runs that weren't added for it.", "Its runs, timed or not, include those on its pure end members."]}}